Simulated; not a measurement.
{"formula": "Ba2LaBiO6", "space_group": "C2/m", "property": "point defect", "of": {"defect": "Mg on La's site"}, "method": {"name": "HSE06 supercell at one k-point, with the atoms held where r²SCAN left them after a search in PBEsol, and corrected for its size", "program": "VASP 6.6.1, with our DFT code for the band gap and the permittivities, and pydefect 0.10.1 for the correction", "known_error": "Only two deep acceptors' levels were checked, which were 0.06 and 0.13 eV deeper than measured."}, "notes": ["Charges from +3 to −1 were calculated, in a supercell of 60 atoms whose images lie 10.7 Å apart. There, at one mean-value k-point, away from Γ, VASP relaxed 17 defect structures with PBEsol, and then, with r²SCAN, the best at each charge that the defect held. A relaxation stops, often at its first step in the second functional, once it is predicted to gain under 4 meV more in the first or 8 meV in the second, and that gain is counted. One that runs out of steps may have up to 50 meV left. The size correction (after Kumagai and Oba) uses a static permittivity of 19 to 29 by axis.", "The remaining notes are on the crystal's structure and ground state.", "The gap in r²SCAN is typically 20 to 30% too narrow, by our tests."], "caution": "Some of these results are doubtful; see the notes after them.", "structure": {"cell": {"a": 10.715, "b": 6.205, "c": 6.27, "beta": 125.11}, "sites": [["Ba", "4i", 0.2475, 0, 0.739], ["La", "2a", 0, 0, 0], ["Bi", "2d", 0, 0.5, 0.5], ["O", "4i", 0.266, 0, 0.1887], ["O", "8j", 0.043, 0.2613, 0.3099]], "relaxed_in": "r²SCAN", "starting_structure": "a calculated one from the Materials Project"}, "values": {"stable_charges": null, "transition_levels": null}, "ground_state": {"method": "r²SCAN", "program": "our DFT code", "energy_above_hull_meV_per_atom": 0, "magnetic_order": "none"}, "notes_on_the_results": {"notes": ["VASP then ran HSE06 on six of the defect's structures and on the perfect cell, with the atoms held. Those are the states that were stable in r²SCAN or might become so, and the hybrid hasn't tested any other charge. The valence-band top is the perfect cell's highest level, moved by r²SCAN's step from its k-point to the true top, and the gap of 3.5 eV is HSE06's by our DFT code. These values leave out spin–orbit coupling, which narrows the ground state's gap by 0.03 eV.", "Its levels in HSE06 aren't settled, since not every run finished soundly.", "Counting from the valence-band top, the study from r²SCAN's energies, in the same gap, has (+3/+2) at 0.28 eV; (+2/+1) at 1.13 eV; (+1/−1) at 1.20 eV.", "These further numbers aren't settled. By HSE06's own states, at +2, +1, 0 and −1, the metastable (0/−1) lies 0.77 eV above the valence-band top, (+2/+1) lies 1.17 eV above the valence-band top and (+1/−1) lies 1.31 eV above the valence-band top.", "Places off the site weren't searched at a charge of −1, and so small an ion may lie lower at one."]}, "run_times": {"this_property": ["Our DFT code, r²SCAN single point (10 atoms, 60 k-points): 8 s on 4 vCPUs (AMD EPYC).", "Our DFT code, HSE06 single point with band energies (10 atoms, 60 k-points, bands at 6 k-points): 86 s on 16 vCPUs (AMD EPYC).", "Our DFT code, r²SCAN single point with band energies (10 atoms, 5×5×5 k-mesh, bands at 4 k-points): 12 s on 4 vCPUs (AMD EPYC).", "Our DFT code, r²SCAN DFPT Γ-point phonons, permittivity and Born charges with their ground state (10 atoms, 96 k-points, further k-points of its own for the field's response): 30 s on 16 vCPUs (AMD EPYC).", "pydefect, finite-size charge corrections, 25 runs: 2 to 3 s each on 4 vCPUs, summing to 56 s.", "Its runs, timed or not, include those on the perfect crystal, and the semilocal search for the defect's structures."]}}